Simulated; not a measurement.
{"formula": "C10H10ClN3O2S", "space_group": "Cc", "property": "Bader charges", "method": {"name": "r²SCAN+rVV10, with Bader's analysis of the density", "program": "our DFT code", "known_error": "In our tests on over 100 crystals, our DFT code's and VASP's mean charges of an element differed by 0.01 e in the median, and by about 0.3 e at most, in perchlorates, where our DFT code's match a calculation with all the electrons."}, "notes": ["Sites are numbered by element in the order of the structure's list, and are given only where an element's atoms differ by 0.05 e or more.", "A Bader charge is not an oxidation state: in a salt it's usually smaller, and in an alloy it also counts how the atoms share the space.", "Our own script averages the atoms' charges, and gives any maximum of the density on a bond between two like atoms of a non-metal or metalloid to those atoms.", "The remaining notes are on the crystal's structure and ground state.", "In a crystal of molecules, the gap in r²SCAN+rVV10 was typically 35 to 45% narrower than by G₀W₀ in our tests."], "caution": "The crystal's structure or ground state is in some doubt; see the notes after the results.", "values": {"mean_charges_e": {"C": 0.13, "H": 0.15, "O": -1.39, "N": -1.03, "S": 3.27, "Cl": -0.14}, "charges_of_unlike_sites_e": {"C1": -0.03, "C2": 0.58, "C3": -0.05, "C4": 0.62, "C5": 0.32, "C6": 0.0, "C7": -0.01, "C8": 0.01, "C9": -0.02, "C10": -0.16, "H1": 0.08, "H2": 0.07, "H3": 0.06, "H4": 0.49, "H5": 0.47, "H6": 0.09, "H7": 0.08, "H8": 0.06, "H9": 0.04, "H10": 0.05, "N1": -0.74, "N2": -0.9, "N3": -1.45}, "mean_basin_volumes_Å3": {"C": 10.5, "H": 5.7, "O": 18.2, "N": 13.4, "S": 5.2, "Cl": 29.4}}, "structure": {"cell": {"a": 13.02, "b": 13.306, "c": 8.604, "beta": 131.2}, "sites": [["C", "4a", 0, 0.0646, 0], ["C", "4a", 0.0307, 0.2844, 0.377], ["C", "4a", 0.012, 0.14, 0.9008], ["C", "4a", 0.1012, 0.4308, 0.3516], ["C", "4a", 0.2972, 0.3579, 0.3961], ["C", "4a", 0.3106, 0.2802, 0.3025], ["C", "4a", 0.393, 0.435, 0.4991], ["C", "4a", 0.4637, 0.2971, 0.8999], ["C", "4a", 0.4183, 0.2815, 0.305], ["C", "4a", 0.5, 0.1118, 0.8424], ["H", "4a", -0.0726, 0.2796, 0.7316], ["H", "4a", 0.075, 0.0049, 0.0793], ["H", "4a", 0.0956, 0.1375, 0.9015], ["H", "4a", 0.2117, 0.1244, 0.4644], ["H", "4a", 0.2641, 0.0069, 0.4578], ["H", "4a", 0.2369, 0.2198, 0.2279], ["H", "4a", 0.3861, 0.4928, 0.5803], ["H", "4a", 0.353, 0.2899, 0.7873], ["H", "4a", 0.4952, 0.2938, 1.0531], ["H", "4a", 0.4938, 0.3696, 0.883], ["O", "4a", 0.3053, 0.1134, 0.8488], ["O", "4a", 0.3896, 0.0513, 0.3374], ["N", "4a", 0.1411, 0.2656, 0.4024], ["N", "4a", 0.1844, 0.3554, 0.3875], ["N", "4a", 0.2399, 0.0528, 0.5242], ["S", "4a", 0.3563, 0.0521, 0.7738], ["Cl", "4a", 0.1235, 0.4477, 0.8223]], "relaxed_in": "r²SCAN+rVV10", "starting_structure": "a measured one from the Crystallography Open Database"}, "ground_state": {"method": "r²SCAN+rVV10", "program": "our DFT code", "energy_above_hull_meV_per_atom": 308, "magnetic_order": "none"}, "notes_on_the_results": {"notes": ["The basins leave out 3% of the cell, where the density is under 0.001 electrons per bohr³.", "The remaining notes are on the crystal's structure and ground state.", "The crystal's relaxation moved far from the starting structure.", "Its volume ends 12% smaller and its cell's a ends 7% longer than in the measured structure from which it began. The calculation leaves out thermal and zero-point expansion."]}, "run_times": {"this_property": ["Our DFT code, r²SCAN+rVV10 single point with Bader charges (54 atoms, 72 k-points): 70 s on 16 vCPUs (Intel Xeon)."]}}